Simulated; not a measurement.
{"material": "monolayer SnS on W(111)", "family": "contacts to monolayer semiconductors", "design": {"channel": "SnS", "contact": "W", "face": "(111)"}, "system": "monolayer SnS on W(111)", "channel": "SnS", "contact": "W", "contact_structure": "bcc", "contact_face": "(111)", "method": "One unstrained sheet on a slab of the contact, relaxed in r²SCAN+rVV10 by our DFT code, with 0.1 eV of Gaussian smearing, from a structure that the learned potential PET-MAD had chosen and relaxed. The free sheet's HSE06 band edges, with spin–orbit shifts from r²SCAN in VASP, are placed by the electrostatic potential at the sheet's innermost atoms. The values are the cells' weighted mean.", "check_against_measurements": {"summary": "Against published spectra of 18 monolayers on clean conductors (such as those of Bruix et al.), hole barriers were 0.20 eV off (root mean square, and 0.64 at worst), and the change from one channel to another 0.13 eV off, while three monolayer transistors' electron barriers (Xing et al. and Liu et al.) were 0.16 to 0.63 eV under the calculated ones. The change from one contact to another is much less sure: in those spectra it was 0.23 eV off, no better than predicting no change (0.20), and in devices, mostly of thicker flakes that were calculated as one sheet, it was 0.34 eV off against 0.42, a gain that rests on one laboratory's series, with only 5 of 14 large calculated changes measured at half their size or more. One more measured contact gave no result, as its relaxation didn't settle. A later comparison, with one spectrum each of MoSSe, WSSe, PtTe₂, phosphorene, arsenene and PbI₂ (such as that of Sakano et al.), was worse: their hole barriers were 0.38 eV off (0.73 for phosphorene), and a change of channel 0.41 eV, against 0.73 for predicting none. Beyond those, only the dichalcogenides of Mo and W, PtSe₂, InSe and GaSe were compared. The other properties, the metallic compounds and most of the other contacts weren't.", "properties": {"electron barrier": {"bar": "missed, with an error of 0.23 eV in a change of contact in spectra, against 0.20 for predicting no change, though it met the bar in devices and, over all the spectra, for a change of channel", "least_change_taken_as_resolved": "0.45 eV"}, "hole barrier": {"bar": "missed, with an error of 0.23 eV in a change of contact in spectra, against 0.20 for predicting no change, though it met the bar in devices and, over all the spectra, for a change of channel", "least_change_taken_as_resolved": "0.45 eV"}}, "failed": {"a barrier's change between two contacts, against spectra": "an error in a change of 0.23 eV, against a bar of 0.40 and 0.20 for predicting no change, though it beat that against devices"}}, "limits": "This is an ideal, clean and static contact to an undoped sheet, unlike a metal that is evaporated straight onto one. The free sheet's edges are moved rigidly, which leaves out the contact's screening of the gap and the mixing of their states. Barriers read from transistors can be far lower. Only pure Fe, Co and Ni have spin, and no charge density wave is looked for, though a contact's free top layer can relax into one. The sheet can shift one thin slab's work function by up to about 0.3 eV.", "caution": "Some of these results are doubtful; see the notes after them.", "definitions": "The electron barrier is the sheet's conduction edge less the Fermi level, and the hole barrier the Fermi level less its valence edge. The spacing is between the two facing planes of atoms. The work of separation parts the two without letting either relax.", "free_sheet": {"structure": "puckered", "lattice_A": [3.959, 4.351], "ionisation_energy_eV": 5.134, "electron_affinity_eV": 2.996}, "values": {"electron_barrier_eV": 0.75, "hole_barrier_eV": 1.388, "work_function_of_slab_underside_eV": 4.224, "vacuum_level_change_on_adding_sheet_eV": -0.064, "rigid_work_of_separation_J_per_m2": 3.979, "spacing_between_outer_planes_A": 1.525}, "cells": [{"contact_thickness": "9 planes", "contact_strains": [0.0226, -0.0269], "area_A2": 34.45, "weight": 0.5, "values": {"electron_barrier_eV": 0.777, "hole_barrier_eV": 1.361, "work_function_of_slab_underside_eV": 4.192, "vacuum_level_change_on_adding_sheet_eV": 0.001, "rigid_work_of_separation_J_per_m2": 4.015, "spacing_between_outer_planes_A": 1.535}, "largest_force_eV_per_A": 0.033, "structure_from_learned_potential": {"cell_A": [[0.0, 4.351, 0.0], [-7.919, 0.0, 0.0], [0.0, 0.0, 26.047]], "symbols": ["Sn", "Sn", "S", "S", "Sn", "Sn", "S", "S", "W", "W", "W", "W", "W", "W", "W", "W", "W", "W", "W", "W", "W", "W", "W", "W", "W", "W"], "positions_A": [[-5.933, 0.208, 15.984], [-4.385, 1.93, 19.047], [-6.501, 0.344, 18.527], [-4.66, 2.394, 16.409], [-2.525, 0.023, 15.127], [-0.62, 2.096, 18.199], [-2.518, 0.314, 18.4], [-0.114, 2.188, 15.34], [-4.012, 2.156, 14.064], [0.093, -0.004, 14.038], [-5.267, 4.358, 13.153], [-1.385, 2.176, 13.223], [-6.599, 2.175, 12.237], [-2.64, 4.351, 12.237], [0.0, 0.0, 11.35], [-3.959, 2.175, 11.35], [-1.32, 2.175, 10.422], [-5.279, 0.0, 10.422], [-2.64, 4.351, 9.507], [-6.599, 2.175, 9.507], [-3.959, 2.175, 8.527], [0.0, 0.0, 8.527], [-5.279, 0.0, 7.733], [-1.32, 2.175, 7.733], [-6.599, 2.175, 7.0], [-2.64, 0.0, 7.0]]}, "structure_after_dft": {"cell_A": [[0.0, 4.351, 0.0], [-7.919, 0.0, 0.0], [0.0, 0.0, 26.047]], "symbols": ["Sn", "Sn", "S", "S", "Sn", "Sn", "S", "S", "W", "W", "W", "W", "W", "W", "W", "W", "W", "W", "W", "W", "W", "W", "W", "W", "W", "W"], "positions_A": [[-5.952, 0.264, 15.999], [-4.581, 2.075, 19.126], [-6.763, 0.469, 18.425], [-4.637, 2.458, 16.408], [-2.521, 0.048, 15.126], [-0.88, 2.126, 18.047], [-2.771, 0.39, 18.712], [-0.074, 2.181, 15.296], [-4.005, 2.157, 14.045], [0.113, -0.014, 14.01], [-5.262, 4.357, 13.153], [-1.387, 2.178, 13.204], [-6.599, 2.175, 12.242], [-2.64, 4.351, 12.242], [0.0, 0.0, 11.342], [-3.959, 2.175, 11.342], [-1.32, 2.175, 10.396], [-5.279, 0.0, 10.396], [-2.64, 4.351, 9.512], [-6.599, 2.175, 9.512], [-3.959, 2.175, 8.473], [0.0, 0.0, 8.473], [-5.279, 0.0, 7.748], [-1.32, 2.175, 7.748], [-6.599, 2.175, 7.016], [-2.64, 0.0, 7.016]]}}, {"contact_thickness": "10 planes", "contact_strains": [0.0226, -0.0269], "area_A2": 34.45, "weight": 0.5, "values": {"electron_barrier_eV": 0.722, "hole_barrier_eV": 1.415, "work_function_of_slab_underside_eV": 4.257, "vacuum_level_change_on_adding_sheet_eV": -0.129, "rigid_work_of_separation_J_per_m2": 3.944, "spacing_between_outer_planes_A": 1.515}, "largest_force_eV_per_A": 0.038, "structure_from_learned_potential": {"cell_A": [[0.0, 4.351, 0.0], [-7.919, 0.0, 0.0], [0.0, 0.0, 26.942]], "symbols": ["Sn", "Sn", "S", "S", "Sn", "Sn", "S", "S", "W", "W", "W", "W", "W", "W", "W", "W", "W", "W", "W", "W", "W", "W", "W", "W", "W", "W", "W", "W"], "positions_A": [[-6.486, 2.2, 16.041], [-4.57, 4.286, 19.1], [-6.469, 2.501, 19.275], [-4.072, 4.367, 16.25], [-1.972, 2.406, 16.883], [-0.418, 4.112, 19.942], [-2.532, 2.532, 19.428], [-0.702, 4.591, 17.314], [-3.872, 2.172, 14.944], [-0.049, -0.022, 14.971], [-5.344, 4.351, 14.129], [-1.307, 2.182, 14.06], [-6.599, 2.175, 13.147], [-2.64, 4.351, 13.147], [0.0, 0.0, 12.276], [-3.959, 2.175, 12.276], [-1.32, 2.175, 11.336], [-5.279, 0.0, 11.336], [-2.64, 4.351, 10.428], [-6.599, 2.175, 10.428], [-3.959, 2.175, 9.498], [0.0, 0.0, 9.498], [-5.279, 0.0, 8.523], [-1.32, 2.175, 8.523], [-6.599, 2.175, 7.73], [-2.64, 0.0, 7.73], [0.0, 0.0, 7.0], [-3.959, 2.175, 7.0]]}, "structure_after_dft": {"cell_A": [[0.0, 4.351, 0.0], [-7.919, 0.0, 0.0], [0.0, 0.0, 26.942]], "symbols": ["Sn", "Sn", "S", "S", "Sn", "Sn", "S", "S", "W", "W", "W", "W", "W", "W", "W", "W", "W", "W", "W", "W", "W", "W", "W", "W", "W", "W", "W", "W"], "positions_A": [[-6.477, 2.246, 16.052], [-4.81, 4.376, 18.948], [-6.708, 2.643, 19.588], [-4.069, 4.37, 16.206], [-1.942, 2.567, 16.846], [-0.597, 4.329, 19.996], [-2.779, 2.71, 19.246], [-0.654, 4.774, 17.315], [-3.86, 2.158, 14.91], [-0.053, -0.032, 14.957], [-5.35, 4.357, 14.1], [-1.314, 2.183, 14.056], [-6.599, 2.175, 13.174], [-2.64, 4.351, 13.174], [0.0, 0.0, 12.264], [-3.959, 2.175, 12.264], [-1.32, 2.175, 11.348], [-5.279, 0.0, 11.348], [-2.64, 4.351, 10.398], [-6.599, 2.175, 10.398], [-3.959, 2.175, 9.529], [0.0, 0.0, 9.529], [-5.279, 0.0, 8.444], [-1.32, 2.175, 8.444], [-6.599, 2.175, 7.761], [-2.64, 0.0, 7.761], [0.0, 0.0, 7.038], [-3.959, 2.175, 7.038]]}}], "notes_on_the_results": {"notes": ["in the first cell, the atoms of the sheet's lowest plane lie from 1.10 to 1.97 Å over the contact's top plane, and the barriers are means over places that differ by up to 0.24 eV", "in the second cell, the atoms of the sheet's lowest plane lie from 1.12 to 1.91 Å over the contact's top plane, and the barriers are means over places that differ by up to 0.21 eV", "a bond in the sheet has changed by over 10%, so the barriers only say where the free sheet's edges would lie"]}, "run_times": ["starting structure from the learned potential PET-MAD, 2 runs (26 to 28 atoms): 39 to 86 s each on 16 vCPUs (AMD EPYC).", "r²SCAN+rVV10 relaxation in our DFT code, 2 runs (26 to 28 atoms): 106 to 119 s each on 16 vCPUs (AMD EPYC).", "r²SCAN+rVV10 single point in our DFT code, 2 runs (26 to 28 atoms): 38 to 72 s each on 16 vCPUs (AMD EPYC).", "r²SCAN+rVV10 single points on the whole and its two parts in our DFT code, 2 runs (26 to 28 atoms): 39 to 67 s each on 16 vCPUs (AMD EPYC)."]}